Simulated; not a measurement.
{"formula": "TaFeRuZn", "space_group": "F-43m", "property": "magnetic ground state among collinear orders", "method": {"name": "r²SCAN", "program": "dft", "known_error": "On metals of V to Ni other than oxides and halides in our tests, it told rightly whether a magnet has a net moment or is an antiferromagnet in 82 of 96, made strong magnets' net moments 14% too large on average, and gave moments to 13 of 22 that have no magnetic order. Its competing phases and elements may have used any of our builds. Put on one zero, their energies agreed within 0.13 meV per atom in nine of ten, but about one magnetic run in fifty ended in another state."}, "notes": ["The moments are spins alone, and a site's is that within a sphere whose radius is about 0.4 of its atom's shortest bond.", "The values with spin–orbit coupling rest on a further run, with no atom moved and the spins started along c. All the others leave it out.", "r²SCAN puts the magnetic metals Cr, Fe and Co too low in energy beside many of their compounds, so one that has been made can seem unstable, most of all where that element is among its competing phases.", "Plain r²SCAN's moments in the antiferromagnetic metals that we tested were about right where the measured ones are large, but 1 to 2 μB too high where those are about 2 μB or less. Plain r²SCAN also gives moments, small or large, to many metals that have no magnetic order."], "caution": "Some of these results are doubtful; see the notes after them.", "structure": {"cell": {"a": 6.076}, "sites": [["Ta", "4a", 0, 0, 0], ["Fe", "4c", 0.25, 0.25, 0.25], ["Ru", "4d", 0.75, 0.75, 0.75], ["Zn", "4b", 0.5, 0.5, 0.5]], "relaxed_in": "r²SCAN", "starting_structure": "a calculated one from the Open Quantum Materials Database"}, "values": {"magnetic_order": "antiferromagnetic", "kind_of_order_is_decided_in_this_method": true, "net_moment_μB_per_formula_unit": 0.0, "site_moments_μB": {"Fe": [2.18, -2.18]}, "with_spin_orbit": {"sizes_of_spin_moments_μB": {"Fe": 2.18}}, "without_it_on_the_same_k_points": {"sizes_of_spin_moments_μB": {"Fe": 2.17}}, "list_of_orders": [{"order": "spins opposed in 7/12 of the Fe–Fe pairs at 4.28 Å and half at 6.05 Å", "energy_meV_per_magnetic_atom": -69}, {"order": "spins opposed in half of the Fe–Fe pairs at 4.28 Å and all at 6.05 Å", "energy_meV_per_magnetic_atom": -57}, {"order": "the ground state's order (spins opposed in 2/3 of the Fe–Fe pairs at 4.28 Å and 1/3 at 6.05 Å)", "energy_meV_per_magnetic_atom": -50}, {"order": "spins opposed in half of the Fe–Fe pairs at 4.28 Å and 2/3 at 6.05 Å", "energy_meV_per_magnetic_atom": -48}, {"order": "parallel spins (1.6 μB on Fe)", "energy_meV_per_magnetic_atom": 0}]}, "ground_state": {"method": "r²SCAN", "program": "dft", "energy_above_hull_meV_per_atom": 131}, "notes_on_the_results": {"notes": ["By their coarse meshes of k-points, the list's energies can be several meV off.", "Spins are opposed in 2/3 of the Fe–Fe pairs at 4.30 Å and in 1/3 at 6.08 Å.", "This is the lowest state found from 11 collinear starts. The list's distances and energies, per Fe, are from rougher runs with fewer k-points, on the structure relaxed from parallel spins. With the two compared states relaxed and with the full k-points, this state lies 81 meV per Fe below parallel spins. The order that is lowest in the list ends 1.2 meV per Fe above this one. The list leaves out further states, from −47 up.", "In its magnetic order, a distortion strains the crystal by up to 3.0%, which is averaged out in the structure that is given."]}}